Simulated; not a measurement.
{"material": "amorphous Ti₀.₇Si₀.₃O₂ on monolayer MoS₂", "family": "amorphous insulators on monolayer channels", "design": {"channel": "MoS2", "host": "Ti", "guest": "Si", "share": 0.3, "nitrogen": 0}, "what": "one cell of amorphous Ti₀.₇Si₀.₃O₂", "formula": "Ti25O72Si11", "method": "Quenched from the melt with the learned potential PET-MAD, which also gave the vibrations, and relaxed with its cell in r²SCAN (our DFT code). The gap with vibrations is from one snapshot, so its difference from the gap at rest is noisy. A gap is at Γ. It passes over one filled level for every 20 anions, and up to as many empty ones that are spread over fewer than ten atoms. The number of empty levels that are passed over is 4 in r²SCAN, 2 in HSE06, and in dielectric-dependent PBE0 2 at rest and 3 in the snapshot. So those four gaps may not all end on the same level. With 2 empty levels passed over in each, and the same filled ones, the gaps would be 3.72, 4.93, 6.26 and 5.85 eV. Our DFT code is version 0.2.0, and VASP is version 6.6.1, in our patched build r10. PET-MAD gives forces in two ways, as the gradient of its energy and by a quicker direct prediction, which needn't agree with it. This cell was quenched with the gradient, and the glasses in the method's own check against measurements with the direct forces. The optical permittivity is from r²SCAN in VASP.", "check_against_measurements": {"summary": "This method failed its check, against 20 barriers for holes by photoemission on MoS₂ and WS₂ of one or more layers. A change of insulator was 1.31 eV off (root mean square), where 0.5 was allowed and predicting no change gives 1.28. The values were 1.0 eV off, and the worst, one each of TiO₂ and ZnO, 2.5 eV. Three changes of channel on silica were 0.95 eV off, against 0.57. Six conduction edges by internal photoemission were from 0.4 eV too low to 1.4 eV too high. These figures are from before hydrogen was tethered to the anions in the melt. The channel's gap, which the barrier for electrons subtracts, is unchecked, as are the density, the permittivity and the bonds.", "properties": {}}, "caveats": ["By our own rule, a cell is partly crystallised if its cations' strongest Bragg peak is over half a perfect crystal's. Glassy ones have 0.15 to 0.4 of it, and some lie between.", "The hybrid's gaps of these glasses can miss those of real films by about 2 eV either way. Silica's is 9.9 eV against a measured 8.9 (Afanas'ev and Stesmans, 2000)."], "quench_ps": 14.1, "partly_crystallised": false, "density_g_cm3": 2.527, "optical_permittivity_zz": 3.275, "gap_ev": {"r2scan": 3.821, "hse06": 4.934, "dielectric_dependent_pbe0": 6.257, "dielectric_dependent_pbe0_with_vibrations": 5.883}, "cations": {"Si": {"anions_around": 4.0, "median_bond_angstrom": 1.622}, "Ti": {"anions_around": 4.72, "median_bond_angstrom": 1.85}}, "largest_force_left_ev_angstrom": 0.02, "structure_from_learned_potential": {"lattice_angstrom": [[12.038, 0.0, 0.0], [0.0, 12.038, 0.0], [0.0, 0.0, 12.038]], "sites_fractional": [["O", 0.8811, 0.6095, 0.7059], ["O", 0.7907, 0.7712, 0.2905], ["Si", 0.118, 0.6674, 0.8883], ["O", 0.8114, 0.1973, 0.1696], ["O", 0.357, 0.8948, 0.3441], ["O", 0.4616, 0.3941, 0.5031], ["O", 0.4041, 0.8744, 0.7605], ["O", 0.402, 0.2028, 0.5952], ["O", 0.1466, 0.885, 0.481], ["Ti", 0.9708, 0.7264, 0.7258], ["O", 0.0644, 0.2657, 0.4899], ["Ti", 0.223, 0.6324, 0.6578], ["O", 0.8428, 0.27, 0.9492], ["O", 0.6021, 0.811, 0.9943], ["O", 0.4152, 0.7161, 0.1762], ["O", 0.4142, 0.2211, 0.9616], ["O", 0.1107, 0.6057, 0.7668], ["O", 0.2964, 0.7588, 0.613], ["Ti", 0.7793, 0.4354, 0.4517], ["O", 0.4974, 0.9445, 0.1507], ["O", 0.2368, 0.136, 0.7219], ["O", 0.6121, 0.3009, 0.8994], ["Ti", 0.6326, 0.6396, 0.9226], ["Ti", 0.1066, 0.3971, 0.533], ["Ti", 0.1114, 0.1619, 0.3799], ["Si", 0.5542, 0.4029, 0.8317], ["O", 0.641, 0.443, 0.3946], ["O", 0.806, 0.2124, 0.7391], ["Ti", 0.8011, 0.8967, 0.5377], ["O", 0.047, 0.2399, 0.2471], ["Ti", 0.5416, 0.1551, 0.913], ["Ti", 0.2, 0.5784, 0.3781], ["Ti", 0.3359, 0.3489, 0.9905], ["Si", 0.8888, 0.2783, 0.823], ["Si", 0.6285, 0.4915, 0.1565], ["O", 0.5158, 0.3605, 0.7102], ["O", 0.031, 0.7682, 0.8619], ["O", 0.6597, 0.3674, 0.1199], ["O", 0.4379, 0.4398, 0.8947], ["Si", 0.718, 0.881, 0.3019], ["O", 0.7673, 0.704, 0.8965], ["O", 0.0606, 0.4248, 0.1464], ["Ti", 0.3651, 0.5957, 0.8909], ["Si", 0.579, 0.767, 0.478], ["O", 0.5837, 0.1215, 0.7681], ["O", 0.643, 0.1271, 0.0291], ["O", 0.248, 0.6942, 0.9132], ["Si", 0.8805, 0.4791, 0.6739], ["Si", 0.4995, 0.298, 0.5919], ["O", 0.4908, 0.8324, 0.553], ["Ti", 0.5034, 0.501, 0.4034], ["O", 0.0158, 0.2321, 0.8097], ["O", 0.3413, 0.5289, 0.0418], ["Ti", 0.9011, 0.2134, 0.293], ["O", 0.5158, 0.9937, 0.9345], ["O", 0.2299, 0.2539, 0.3359], ["O", 0.2218, 0.1107, 0.4986], ["O", 0.733, 0.5494, 0.216], ["Ti", 0.1666, 0.3404, 0.2344], ["Ti", 0.6374, 0.9522, 0.0475], ["O", 0.8449, 0.3198, 0.3841], ["O", 0.542, 0.6408, 0.4552], ["O", 0.6162, 0.2337, 0.566], ["O", 0.9574, 0.1072, 0.3756], ["O", 0.6317, 0.8514, 0.7756], ["O", 0.7003, 0.7828, 0.5313], ["Ti", 0.0766, 0.5655, 0.1319], ["Ti", 0.1604, 0.2598, 0.776], ["O", 0.7512, 0.016, 0.6169], ["O", 0.2091, 0.5441, 0.5357], ["O", 0.3539, 0.5527, 0.3499], ["O", 0.2793, 0.3403, 0.1314], ["O", 0.3434, 0.9823, 0.5848], ["Ti", 0.2465, 0.9718, 0.4173], ["O", 0.7621, 0.9493, 0.9479], ["Si", 0.0588, 0.7856, 0.488], ["Si", 0.3027, 0.114, 0.6076], ["O", 0.2085, 0.5987, 0.213], ["Ti", 0.5127, 0.8577, 0.8646], ["O", 0.2224, 0.3284, 0.8975], ["Ti", 0.3676, 0.5781, 0.1842], ["O", 0.8673, 0.8405, 0.7186], ["O", 0.9338, 0.8326, 0.4907], ["O", 0.7716, 0.4421, 0.6036], ["O", 0.3274, 0.5698, 0.747], ["Ti", 0.7677, 0.8456, 0.8419], ["O", 0.4837, 0.6889, 0.8791], ["O", 0.9831, 0.4587, 0.587], ["Ti", 0.6919, 0.1456, 0.6684], ["O", 0.1326, 0.4464, 0.3654], ["O", 0.6299, 0.5156, 0.8318], ["O", 0.9616, 0.6337, 0.1973], ["O", 0.7075, 0.9406, 0.1846], ["O", 0.0972, 0.6917, 0.3994], ["O", 0.175, 0.3542, 0.6645], ["O", 0.7589, 0.9564, 0.4034], ["Si", 0.3837, 0.8592, 0.6302], ["O", 0.0709, 0.5906, 0.985], ["O", 0.1678, 0.0314, 0.3118], ["Ti", 0.4574, 0.8482, 0.2453], ["O", 0.8926, 0.4083, 0.7863], ["O", 0.8517, 0.562, 0.4124], ["O", 0.5111, 0.4997, 0.2291], ["Ti", 0.8392, 0.631, 0.2803], ["O", 0.6054, 0.5711, 0.0499], ["O", 0.0762, 0.7308, 0.6119], ["Ti", 0.7355, 0.2509, 0.0544], ["O", 0.5889, 0.8304, 0.3481]]}, "structure_after_r2scan": {"lattice_angstrom": [[12.128, 0.004, 0.309], [0.004, 11.942, -0.248], [0.309, -0.248, 12.072]], "sites_fractional": [["O", 0.879, 0.6123, 0.7153], ["O", 0.7897, 0.7768, 0.28], ["Si", 0.1168, 0.6519, 0.8997], ["O", 0.8209, 0.1814, 0.171], ["O", 0.3523, 0.88, 0.3548], ["O", 0.4714, 0.3794, 0.4843], ["O", 0.4061, 0.8764, 0.7607], ["O", 0.4063, 0.2009, 0.5913], ["O", 0.136, 0.8956, 0.503], ["Ti", 0.9693, 0.726, 0.752], ["O", 0.0716, 0.2631, 0.4938], ["Ti", 0.2245, 0.6364, 0.6617], ["O", 0.8377, 0.2634, 0.943], ["O", 0.6045, 0.819, 0.987], ["O", 0.4198, 0.7074, 0.1787], ["O", 0.4104, 0.2274, 0.9596], ["O", 0.114, 0.6013, 0.7717], ["O", 0.2938, 0.7641, 0.6123], ["Ti", 0.787, 0.4456, 0.4441], ["O", 0.4843, 0.9437, 0.1551], ["O", 0.2345, 0.1431, 0.7202], ["O", 0.6014, 0.3075, 0.8808], ["Ti", 0.6282, 0.6389, 0.9206], ["Ti", 0.1106, 0.3976, 0.539], ["Ti", 0.1151, 0.1581, 0.3778], ["Si", 0.5475, 0.4078, 0.8149], ["O", 0.6528, 0.452, 0.3866], ["O", 0.8026, 0.2088, 0.7316], ["Ti", 0.7968, 0.8966, 0.5186], ["O", 0.053, 0.2307, 0.2472], ["Ti", 0.5417, 0.165, 0.9118], ["Ti", 0.2063, 0.5762, 0.3848], ["Ti", 0.3298, 0.3564, 0.9856], ["Si", 0.8814, 0.2778, 0.8149], ["Si", 0.6369, 0.4911, 0.1486], ["O", 0.519, 0.3677, 0.691], ["O", 0.0242, 0.7487, 0.8932], ["O", 0.674, 0.3641, 0.1179], ["O", 0.4272, 0.441, 0.8777], ["Si", 0.7106, 0.8836, 0.2947], ["O", 0.7635, 0.6978, 0.9043], ["O", 0.0502, 0.4277, 0.1732], ["Ti", 0.3642, 0.5999, 0.8879], ["Si", 0.5764, 0.7657, 0.4715], ["O", 0.5817, 0.1165, 0.7652], ["O", 0.6339, 0.1386, 0.0322], ["O", 0.2431, 0.6907, 0.9217], ["Si", 0.8753, 0.4826, 0.674], ["Si", 0.5056, 0.2923, 0.5784], ["O", 0.492, 0.8364, 0.5523], ["Ti", 0.5099, 0.4949, 0.3947], ["O", 0.0099, 0.2377, 0.7996], ["O", 0.346, 0.5288, 0.0391], ["Ti", 0.9072, 0.2059, 0.2934], ["O", 0.5132, 1.0, 0.9372], ["O", 0.2325, 0.2489, 0.3277], ["O", 0.2299, 0.1135, 0.4956], ["O", 0.7398, 0.5568, 0.1993], ["Ti", 0.166, 0.3406, 0.2397], ["Ti", 0.6256, 0.9638, 0.0497], ["O", 0.8537, 0.3232, 0.3797], ["O", 0.5357, 0.6395, 0.4497], ["O", 0.6208, 0.2217, 0.5579], ["O", 0.9585, 0.1066, 0.3802], ["O", 0.6358, 0.8527, 0.7753], ["O", 0.6983, 0.7802, 0.5163], ["Ti", 0.0839, 0.5615, 0.1378], ["Ti", 0.1559, 0.2671, 0.7763], ["O", 0.7539, 0.0063, 0.6163], ["O", 0.2134, 0.5426, 0.5403], ["O", 0.3571, 0.5445, 0.3488], ["O", 0.2762, 0.3531, 0.132], ["O", 0.3404, 0.9831, 0.5885], ["Ti", 0.2416, 0.9657, 0.4257], ["O", 0.7563, 0.9636, 0.9586], ["Si", 0.0581, 0.7871, 0.5063], ["Si", 0.3038, 0.1169, 0.605], ["O", 0.2128, 0.5912, 0.22], ["Ti", 0.5122, 0.8623, 0.8619], ["O", 0.2152, 0.332, 0.9016], ["Ti", 0.3712, 0.569, 0.1848], ["O", 0.8754, 0.8433, 0.758], ["O", 0.9318, 0.8266, 0.4963], ["O", 0.7731, 0.4533, 0.5962], ["O", 0.3332, 0.5824, 0.7417], ["Ti", 0.7574, 0.8455, 0.8614], ["O", 0.4801, 0.6959, 0.8863], ["O", 0.984, 0.4606, 0.59], ["Ti", 0.6901, 0.1403, 0.6637], ["O", 0.1366, 0.4433, 0.375], ["O", 0.6216, 0.5216, 0.8177], ["O", 0.9726, 0.6517, 0.1893], ["O", 0.6934, 0.9445, 0.1832], ["O", 0.1085, 0.6943, 0.415], ["O", 0.1772, 0.3612, 0.6684], ["O", 0.753, 0.9629, 0.3944], ["Si", 0.3827, 0.8623, 0.6317], ["O", 0.0862, 0.5585, 0.9874], ["O", 0.1682, 0.0191, 0.3187], ["Ti", 0.4545, 0.8436, 0.248], ["O", 0.8764, 0.4081, 0.7823], ["O", 0.8587, 0.5695, 0.3966], ["O", 0.5193, 0.4944, 0.2259], ["Ti", 0.8443, 0.6371, 0.2672], ["O", 0.6041, 0.5608, 0.0425], ["O", 0.0711, 0.7364, 0.6292], ["Ti", 0.7471, 0.2391, 0.0634], ["O", 0.5853, 0.8286, 0.344]]}, "run_times": ["r²SCAN and HSE06 on the channel in our DFT code, 2 runs (3 to 12 atoms): 8 to 30 s each on 16 vCPUs (AMD EPYC, Intel Xeon).", "melt and quench of the film with PET-MAD, 16 runs (132 atoms): 2,001 to 2,601 s each on 4 vCPUs (AMD EPYC).", "relaxation of the sheet on the film with PET-MAD and D3, 16 runs (168 atoms): 571 to 911 s each on 4 vCPUs (AMD EPYC).", "r²SCAN+rVV10 relaxation of the stack in our DFT code, 16 runs (168 atoms): 74 to 304 s each on 16 vCPUs (AMD EPYC, Intel Xeon).", "melt, quench and vibrations of the glass with PET-MAD, on its energy's gradient, 6 runs (108 atoms): 2,874 to 3,163 s each on 4 vCPUs (Intel Xeon).", "r²SCAN relaxation of the glass in our DFT code, 6 runs (108 atoms): 190 to 304 s each on 16 vCPUs (AMD EPYC).", "levels of the glass in our DFT code, once with HSE06 and twice with dielectric-dependent PBE0, 6 runs (108 atoms): 334 to 1,108 s each on 16 vCPUs (AMD EPYC, Intel Xeon)."]}